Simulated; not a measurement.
{"material": "amorphous SiO₂/largely crystalline HfO₂ with an oxide layer of 50% Pr and 50% Ti, at 3.6×10¹⁴ cations/cm²", "family": "thinner and thicker dipole layers between amorphous silica and largely crystalline hafnia", "design": {"dopant": "Pr", "codopant": "Ti", "share": 50, "cations": 4}, "added_cations_1e14_per_cm2": {"Pr": 1.81, "Ti": 1.81}, "method": "Learned potentials made this structure. NEP89 quenched the two films, and PET-MAD relaxed them, and then, with every mass set to 25 u, melted the middle of the stack at 5000 K, held it at 3200 K for 4.5 ps, cooled it to 1400 K in 9 ps and then to 100 K, and relaxed it. r²SCAN in our DFT code at 500 eV (PAW, Γ point, dipole correction) then relaxed it for up to 12 steps, towards 0.12 eV/Å. Atoms tagged 0 stayed where the potentials put them, and those tagged 2 moved as one body. The undoped stacks' and crystalline oxides' values were calculated beforehand in our DFT code, with the same PAW files. A threshold shift is the vacuum step of a blank, which is the same stack with a layer of HfO₂, less this stack's. The learned potential is poor for open 4f shells, so it melted La in place of Pr, and only the DFT relaxation tells the two apart. There Pr is trivalent, with its 4f electrons held in the core, so their levels are left out of the gap. The blank's layer has as many cations as this one. What HSE06 adds to the blank is taken from a blank with eight. No cell was tested for whether bonds still join the silica to the hafnia.", "check_against_measurements": "At this dose the method failed its check. With La, Al and Y, mean shifts from the blank were 0.165 V off, where predicting no shift gives 0.166, though the three came out in the measured order. From the stack with no layer, which wasn't the check's zero, they were 0.05 V off. The measured values were interpolated or scaled from other doses, and the other elements and quantities are unchecked at this one. No measured shift was compared for Pr. Measured with Ti alone, in other stacks: about +0.25 V for 1 nm of its oxide (Maeng et al., Applied Physics Letters 96, 082905, 2010).", "limits": "There is no silicon channel, gate metal or fixed charge, and the layer was put at the interface by hand. The potentials have no explicit long-range electrostatics. PET-MAD's energies favour large dipoles more than r²SCAN's do, so it probably exaggerates differences between layers. The slab's free faces can set its gap. The melt's height is fixed by an assumed volume for each oxide, which the added thickness mostly repeats.", "note": "This is one small glass. Its step scatters from glass to glass by 0.6 to 1.2 V, depending on the layer, so only the mean of many is a prediction. A state's shares are as our DFT code divides it among the atoms, and another division would give other shares.", "caution": "Some of these results are doubtful; see the notes after them.", "zero_of_the_shifts": "The blank only adds HfO₂ to HfO₂, which should shift nothing, yet its vacuum step lies 0.21 ± 0.05 V from that of the stack with no layer, for an unknown cause. So the zero of these shifts is unsure by about that much, and those from the blank were mostly more negative than the measured ones.", "threshold_shift_of_all_cells_V": {"mean": -0.266, "standard_error": 0.067, "cells": 128, "mean_from_the_stack_with_no_layer": -0.053}, "r2SCAN": {"vacuum_step_hafnia_less_silica_eV": -1.181, "slab_gap_eV": 3.319, "highest_filled_state_shares": {"O": 0.94, "Si": 0.0, "Hf": 0.05, "Ti": 0.01, "Pr": 0.01}, "lowest_empty_state_shares": {"O": 0.2, "Si": 0.01, "Hf": 0.03, "Ti": 0.76, "Pr": 0.01}, "threshold_shift_V": -0.222, "largest_force_left_eV_per_angstrom": 0.088, "dopants": {"Pr": {"effective_coordination_number": 5.48, "oxygen_bond_angstrom": 2.431, "share_of_its_oxygens_on_Si": 0.45, "share_of_its_oxygens_on_Hf": 0.55}, "Ti": {"effective_coordination_number": 4.26, "oxygen_bond_angstrom": 1.868, "share_of_its_oxygens_on_Si": 0.22, "share_of_its_oxygens_on_Hf": 0.67}}, "Si_O_Si_bridges": 45, "oxygens_on_one_Si": 6, "O_O_bonds": 0}, "structure_from_the_learned_potentials": {"cell_angstrom": [10.5, 10.5, 28.0], "elements": "O O O Si O Si Si Si Si O O O Si O O Si O O Si O Si O O Si O Si O Si O Si O O O O O Si O O Si O Si O O O O O O Si O O O O O O O Si O Si Si Si Si O Si O O O O O Si O O O O Hf O Hf Hf O O O O O O O O O Hf Hf O O O Hf O Hf O O O O Hf O Hf O O O Hf O Hf Hf O O O O Hf Hf Hf O Hf Hf O Hf O O O Hf Hf Hf O O O Hf O Hf O O O O O O O O Hf O O O O O O O Ti O Pr Pr Ti O O", "tags": "10100111100101111100001100001000111111010101001000010001111010110101010022122122122221112121112222212211211121221221111211112212122111212111122211111111111", "positions_angstrom": [[10.091, 3.068, 14.489], [8.64, 5.703, 7.551], [1.79, 9.66, 9.064], [5.654, 4.928, 6.742], [6.681, 10.021, 8.851], [5.42, 0.484, 8.842], [0.023, 3.618, 13.043], [2.546, 4.86, 11.877], [1.477, 4.767, 9.228], [6.353, 4.644, 8.188], [8.553, 8.902, 7.433], [0.546, 2.268, 12.242], [1.719, 0.686, 8.532], [7.451, 0.888, 11.751], [7.638, 6.07, 11.756], [8.495, 10.114, 11.59], [4.271, 9.813, 8.75], [9.551, 10.233, 12.747], [2.967, 1.622, 5.963], [2.766, 3.223, 5.652], [8.082, 9.222, 8.931], [2.188, 3.916, 8.021], [7.811, 7.744, 9.605], [1.46, 2.595, 10.95], [8.873, 7.211, 5.404], [7.969, 4.474, 8.398], [9.904, 9.843, 5.392], [2.728, 4.519, 6.606], [9.102, 4.09, 12.423], [0.227, 0.651, 5.933], [0.451, 7.987, 6.774], [4.494, 1.259, 5.47], [6.735, 3.445, 11.346], [9.002, 10.002, 10.033], [8.5, 4.522, 9.881], [3.081, 8.722, 9.094], [1.745, 1.42, 9.948], [7.5, 8.792, 11.936], [8.563, 2.838, 6.01], [3.062, 8.634, 15.103], [8.208, 5.837, 5.981], [5.347, 1.362, 10.205], [2.876, 1.287, 7.557], [5.282, 1.821, 12.796], [8.455, 3.114, 7.624], [5.592, 3.574, 5.876], [3.672, 5.913, 12.352], [9.53, 8.482, 6.22], [0.432, 0.506, 7.549], [6.58, 5.996, 5.933], [1.726, 0.815, 5.271], [2.378, 5.456, 10.369], [4.114, 5.325, 6.867], [0.811, 6.047, 8.56], [7.326, 1.817, 5.595], [7.151, 7.444, 11.052], [4.527, 8.16, 13.024], [4.424, 7.874, 14.653], [4.201, 7.328, 11.675], [1.43, 6.865, 7.308], [6.192, 1.911, 11.481], [1.761, 5.754, 6.157], [7.951, 4.522, 11.396], [0.606, 3.683, 10.058], [8.563, 4.352, 5.325], [4.889, 1.214, 15.239], [5.712, 1.647, 7.709], [3.247, 8.082, 10.589], [5.797, 2.002, 6.138], [1.178, 4.781, 12.813], [2.737, 7.598, 7.938], [9.898, 2.016, 5.629], [8.238, 3.23, 20.915], [9.712, 10.229, 22.3], [3.482, 10.328, 17.433], [9.714, 3.229, 22.3], [1.875, 8.479, 21.197], [6.94, 5.013, 19.081], [0.508, 4.977, 22.668], [2.988, 6.729, 20.912], [7.015, 1.661, 19.086], [5.709, 6.731, 20.718], [8.567, 1.481, 22.728], [3.316, 4.979, 22.726], [8.236, 6.732, 20.916], [5.756, 8.547, 15.249], [5.719, 3.32, 18.416], [2.568, 8.563, 16.984], [0.507, 8.48, 22.671], [6.713, 3.611, 14.262], [5.708, 10.23, 20.719], [5.198, 10.19, 18.591], [6.588, 10.33, 17.145], [0.649, 6.524, 18.552], [0.461, 3.229, 20.712], [5.756, 1.479, 22.675], [2.99, 3.23, 20.912], [8.567, 8.482, 22.729], [4.462, 3.228, 22.302], [2.001, 6.531, 17.032], [7.125, 1.481, 21.204], [3.315, 1.48, 22.725], [6.732, 8.53, 19.078], [6.829, 6.784, 17.109], [7.127, 4.98, 21.202], [8.691, 5.103, 15.579], [5.542, 6.77, 18.655], [0.414, 10.352, 18.551], [0.459, 10.228, 20.713], [3.518, 3.808, 14.525], [0.459, 6.73, 20.713], [8.568, 4.982, 22.728], [7.895, 8.576, 17.154], [7.123, 8.481, 21.205], [1.877, 4.978, 21.197], [1.674, 1.402, 19.097], [3.467, 4.914, 16.316], [3.38, 1.648, 16.553], [9.992, 4.716, 18.268], [4.459, 10.229, 22.303], [1.428, 8.469, 19.005], [4.553, 1.692, 18.507], [1.786, 4.964, 19.18], [8.281, 5.359, 17.463], [1.876, 1.48, 21.196], [9.712, 6.73, 22.3], [10.082, 1.754, 17.73], [5.756, 4.979, 22.673], [2.212, 3.378, 17.062], [4.46, 6.728, 22.303], [5.711, 3.229, 20.718], [8.131, 1.261, 17.48], [9.35, 7.176, 17.781], [0.862, 9.605, 16.77], [3.314, 8.479, 22.724], [4.476, 5.122, 18.164], [0.507, 1.48, 22.668], [8.977, 10.0, 18.247], [4.245, 8.233, 18.303], [1.978, 1.176, 15.339], [0.873, 3.218, 18.528], [2.987, 10.23, 20.913], [8.236, 10.23, 20.916], [5.755, 8.479, 22.678], [7.546, 3.333, 17.114], [4.885, 3.368, 16.503], [4.278, 6.376, 15.261], [2.835, 3.277, 11.531], [5.02, 2.841, 14.38], [8.23, 1.479, 15.446], [6.72, 10.305, 14.347], [0.017, 0.437, 14.753], [8.242, 3.418, 15.137], [8.542, 9.302, 15.483], [5.574, 7.201, 10.843]]}, "structure_after_r2SCAN": {"cell_angstrom": [10.5, 10.5, 28.0], "elements": "O O O Si O Si Si Si Si O O O Si O O Si O O Si O Si O O Si O Si O Si O Si O O O O O Si O O Si O Si O O O O O O Si O O O O O O O Si O Si Si Si Si O Si O O O O O Si O O O O Hf O Hf Hf O O O O O O O O O Hf Hf O O O Hf O Hf O O O O Hf O Hf O O O Hf O Hf Hf O O O O Hf Hf Hf O Hf Hf O Hf O O O Hf Hf Hf O O O Hf O Hf O O O O O O O O Hf O O O O O O O Ti O Pr Pr Ti O O", "tags": "10100111100101111100001100001000111111010101001000010001111010110101010022122122122221112121112222212211211121221221111211112212122111212111122211111111111", "positions_angstrom": [[10.144, 3.236, 14.509], [8.64, 5.703, 7.551], [1.795, 9.668, 9.075], [5.654, 4.928, 6.742], [6.681, 10.021, 8.851], [5.419, 0.486, 8.843], [0.05, 3.7, 13.029], [2.572, 4.902, 11.853], [1.494, 4.776, 9.224], [6.353, 4.644, 8.188], [8.553, 8.902, 7.433], [0.569, 2.321, 12.274], [1.719, 0.686, 8.532], [7.364, 0.868, 11.787], [7.647, 6.073, 11.747], [8.478, 10.143, 11.608], [4.27, 9.82, 8.726], [9.521, 10.373, 12.757], [2.967, 1.622, 5.963], [2.766, 3.223, 5.652], [8.082, 9.222, 8.931], [2.188, 3.916, 8.021], [7.815, 7.748, 9.607], [1.476, 2.619, 10.963], [8.873, 7.211, 5.404], [7.969, 4.474, 8.398], [9.904, 9.843, 5.392], [2.728, 4.519, 6.606], [9.103, 4.095, 12.411], [0.227, 0.651, 5.933], [0.451, 7.987, 6.774], [4.494, 1.259, 5.47], [6.753, 3.45, 11.285], [8.978, 10.029, 10.044], [8.529, 4.534, 9.869], [3.086, 8.728, 9.081], [1.725, 1.443, 9.942], [7.552, 8.791, 11.955], [8.563, 2.838, 6.01], [3.089, 8.841, 15.106], [8.208, 5.837, 5.981], [5.319, 1.369, 10.208], [2.876, 1.287, 7.557], [5.287, 1.959, 12.817], [8.455, 3.114, 7.624], [5.592, 3.574, 5.876], [3.687, 5.957, 12.338], [9.53, 8.482, 6.22], [0.432, 0.506, 7.549], [6.58, 5.996, 5.933], [1.726, 0.815, 5.271], [2.438, 5.46, 10.328], [4.114, 5.325, 6.867], [0.811, 6.047, 8.56], [7.326, 1.817, 5.595], [7.173, 7.464, 11.067], [4.46, 8.265, 12.996], [4.45, 8.093, 14.634], [4.202, 7.381, 11.678], [1.43, 6.865, 7.308], [6.157, 1.944, 11.474], [1.761, 5.754, 6.157], [7.96, 4.533, 11.374], [0.625, 3.713, 10.078], [8.563, 4.352, 5.325], [4.94, 1.505, 15.269], [5.712, 1.647, 7.709], [3.252, 8.097, 10.571], [5.797, 2.002, 6.138], [1.181, 4.866, 12.752], [2.737, 7.598, 7.938], [9.898, 2.016, 5.629], [8.248, 3.543, 20.905], [9.722, 10.542, 22.289], [3.515, 10.626, 17.412], [9.724, 3.542, 22.289], [1.885, 8.792, 21.186], [6.974, 5.314, 19.061], [0.518, 5.29, 22.657], [2.998, 7.042, 20.902], [7.056, 1.969, 19.075], [5.719, 7.044, 20.708], [8.577, 1.794, 22.718], [3.326, 5.292, 22.716], [8.246, 7.045, 20.906], [5.768, 8.818, 15.177], [5.739, 3.616, 18.39], [2.592, 8.866, 16.978], [0.517, 8.793, 22.66], [6.74, 3.85, 14.222], [5.718, 10.542, 20.708], [5.226, 10.49, 18.567], [6.618, 10.615, 17.122], [0.674, 6.822, 18.541], [0.471, 3.542, 20.701], [5.766, 1.792, 22.665], [3.0, 3.542, 20.901], [8.577, 8.794, 22.718], [4.472, 3.541, 22.292], [2.035, 6.826, 17.034], [7.135, 1.794, 21.193], [3.324, 1.793, 22.715], [6.759, 8.829, 19.066], [6.868, 7.077, 17.089], [7.136, 5.293, 21.192], [8.762, 5.342, 15.548], [5.579, 7.066, 18.637], [0.438, 10.663, 18.542], [0.469, 10.541, 20.702], [3.512, 4.009, 14.541], [0.469, 7.043, 20.703], [8.578, 5.295, 22.717], [7.952, 8.858, 17.164], [7.133, 8.794, 21.195], [1.887, 5.291, 21.186], [1.703, 1.714, 19.083], [3.486, 5.194, 16.335], [3.369, 1.937, 16.516], [10.007, 5.018, 18.265], [4.469, 10.542, 22.292], [1.449, 8.775, 18.992], [4.598, 1.985, 18.496], [1.8, 5.266, 19.171], [8.308, 5.637, 17.424], [1.886, 1.793, 21.186], [9.722, 7.043, 22.289], [10.094, 2.052, 17.742], [5.766, 5.292, 22.662], [2.225, 3.669, 17.056], [4.469, 7.041, 22.292], [5.721, 3.542, 20.708], [8.154, 1.542, 17.477], [9.39, 7.451, 17.73], [0.871, 9.9, 16.761], [3.324, 8.792, 22.714], [4.499, 5.423, 18.172], [0.517, 1.793, 22.657], [9.005, 10.296, 18.264], [4.28, 8.524, 18.278], [2.009, 1.414, 15.32], [0.886, 3.523, 18.522], [2.997, 10.543, 20.902], [8.246, 10.543, 20.905], [5.765, 8.792, 22.667], [7.567, 3.614, 17.074], [4.919, 3.682, 16.491], [4.354, 6.596, 15.256], [2.851, 3.305, 11.541], [5.036, 3.094, 14.361], [8.267, 1.734, 15.436], [6.737, 10.625, 14.369], [-0.022, 0.644, 14.75], [8.269, 3.674, 15.109], [8.596, 9.603, 15.509], [5.592, 7.25, 10.88]]}, "notes_on_the_results": {"known_limit": "Where our DFT code holds a lanthanide's 4f shell in the core, it uses pslibrary's PAW files with an added f projector. That projector was set by agreement with VASP, so a repeat in VASP isn't wholly independent. "}, "run_times": ["melt and quench of 2 cells with the learned potential PET-MAD, 64 runs (155 atoms): 2,982 to 7,378 s each on 4 vCPUs (AMD EPYC, Intel Xeon).", "r²SCAN relaxation in our DFT code, 128 runs (155 atoms): 131 to 1,157 s each on 16 vCPUs (AMD EPYC, Intel Xeon).", "HSE06 single point in our DFT code, 4 runs (155 atoms): 582 to 663 s each on 16 vCPUs (AMD EPYC)."]}